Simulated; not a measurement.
{"formula": "CaCu4Al8", "space_group": "I4/mmm", "property": "shifts of the vibrations at Γ with pressure", "method": {"name": "harmonic modes at Γ, from force constants by perturbation theory in r²SCAN, in cells with 2% less and more volume, with the shape and atoms relaxed", "program": "The DFT code, with our own scripts for the modes and their slopes", "known_error": "In our only test on a metal, Sb, the slope was nearly twice the measured one, while in 14 insulators without moments, half of 62 measured slopes, all under 10 cm⁻¹ per GPa, were met within 0.4."}, "notes": ["A Grüneisen parameter is −d ln ν/d ln V, and a slope is that times the frequency over the bulk modulus, both at zero pressure and 0 K.", "In our tests, two codes' Grüneisen parameters differed by up to 0.15 for lines above 170 cm⁻¹, and mostly by up to 0.4 for those from 90 to 150, and none under 90 was compared. For a line near 90 cm⁻¹ that pressure softens fast, they were −5.9 and −4.4.", "In our tests on 20 non-magnetic metals in r²SCAN, 1.5 times the k-points along each axis changed the highest line's Grüneisen parameter by 3% or less in 18, and by 10 and 14% in the other two.", "The k-points can move a metal's low modes far: in our tests a denser mesh raised one by half in one metal, and made a large imaginary one real in another."], "caution": "Some of these results are doubtful; see the notes after them.", "structure": {"cell": {"a": 8.775, "c": 5.097}, "sites": [["Ca", "2a", 0, 0, 0], ["Cu", "8f", 0.25, 0.25, 0.25], ["Al", "8i", 0.3482, 0, 0], ["Al", "8j", 0.2794, 0.5, 0]], "relaxed_in": "r²SCAN", "starting_structure": "a calculated one from the Materials Project"}, "values": {"highest_mode_slope_cm-1_per_GPa": 6.6, "highest_mode_gruneisen_parameter": 1.8, "least_gruneisen_parameter_of_modes_from_50_cm-1": 0.89, "modes": [{"frequency_cm-1": 87, "symmetry": "B1u", "allowed_in": "neither Raman nor infrared", "gruneisen_parameter": 2.0, "slope_cm-1_per_GPa": 1.7, "kinetic_energy_and_motion": "Cu 100%"}, {"frequency_cm-1": 124, "symmetry": "A2u", "allowed_in": "infrared", "gruneisen_parameter": 1.6, "slope_cm-1_per_GPa": 1.9, "kinetic_energy_and_motion": "Cu 88%"}, {"frequency_cm-1": 136, "symmetry": "A1u", "allowed_in": "neither Raman nor infrared", "gruneisen_parameter": 2.4, "slope_cm-1_per_GPa": 3.1, "kinetic_energy_and_motion": "Cu 100%"}, {"frequency_cm-1": 139, "symmetry": "B2u", "allowed_in": "neither Raman nor infrared", "gruneisen_parameter": 2.0, "slope_cm-1_per_GPa": 2.7, "kinetic_energy_and_motion": "Cu 96%"}, {"frequency_cm-1": 143, "symmetry": "Eu", "allowed_in": "infrared", "gruneisen_parameter": 2.1, "slope_cm-1_per_GPa": 2.9, "kinetic_energy_and_motion": "Cu 95%"}, {"frequency_cm-1": 153, "symmetry": "B1u", "allowed_in": "neither Raman nor infrared", "gruneisen_parameter": 2.2, "slope_cm-1_per_GPa": 3.2, "kinetic_energy_and_motion": "Cu 100%"}, {"frequency_cm-1": 162, "symmetry": "Eg", "allowed_in": "Raman", "gruneisen_parameter": 1.6, "slope_cm-1_per_GPa": 2.6, "kinetic_energy_and_motion": "Al 100%"}, {"frequency_cm-1": 166, "symmetry": "Eu", "allowed_in": "infrared", "gruneisen_parameter": 1.9, "slope_cm-1_per_GPa": 3.1, "kinetic_energy_and_motion": "Cu 42%, Ca 30%, Al 28%"}, {"frequency_cm-1": 175, "symmetry": "B2u", "allowed_in": "neither Raman nor infrared", "gruneisen_parameter": 1.7, "slope_cm-1_per_GPa": 2.9, "kinetic_energy_and_motion": "Al 100%"}, {"frequency_cm-1": 179, "symmetry": "B1g", "allowed_in": "Raman", "gruneisen_parameter": 0.89, "slope_cm-1_per_GPa": 1.5, "kinetic_energy_and_motion": "Al 100%"}, {"frequency_cm-1": 187, "symmetry": "A2u", "allowed_in": "infrared", "gruneisen_parameter": 1.9, "slope_cm-1_per_GPa": 3.4, "kinetic_energy_and_motion": "Cu 56%, Al 30%"}, {"frequency_cm-1": 199, "symmetry": "A2u", "allowed_in": "infrared", "gruneisen_parameter": 1.82, "slope_cm-1_per_GPa": 3.5, "kinetic_energy_and_motion": "Ca 65%, Al 33%"}, {"frequency_cm-1": 205, "symmetry": "Eu", "allowed_in": "infrared", "gruneisen_parameter": 1.9, "slope_cm-1_per_GPa": 3.7, "kinetic_energy_and_motion": "Al 76%"}, {"frequency_cm-1": 217, "symmetry": "Eu", "allowed_in": "infrared", "gruneisen_parameter": 1.9, "slope_cm-1_per_GPa": 4.0, "kinetic_energy_and_motion": "Cu 77%, Al 15%"}, {"frequency_cm-1": 227, "symmetry": "A2g", "allowed_in": "neither Raman nor infrared", "gruneisen_parameter": 2.01, "slope_cm-1_per_GPa": 4.4, "kinetic_energy_and_motion": "Al 100%"}, {"frequency_cm-1": 248, "symmetry": "B2g", "allowed_in": "Raman", "gruneisen_parameter": 1.9, "slope_cm-1_per_GPa": 4.5, "kinetic_energy_and_motion": "Al 100%"}, {"frequency_cm-1": 265, "symmetry": "Eu", "allowed_in": "infrared", "gruneisen_parameter": 1.43, "slope_cm-1_per_GPa": 3.6, "kinetic_energy_and_motion": "Al 56%, Ca 41%"}, {"frequency_cm-1": 289, "symmetry": "A2g", "allowed_in": "neither Raman nor infrared", "gruneisen_parameter": 1.74, "slope_cm-1_per_GPa": 4.8, "kinetic_energy_and_motion": "Al 100%"}, {"frequency_cm-1": 293, "symmetry": "A1g", "allowed_in": "Raman", "gruneisen_parameter": 1.93, "slope_cm-1_per_GPa": 5.4, "kinetic_energy_and_motion": "Al 100%"}, {"frequency_cm-1": 296, "symmetry": "Eu", "allowed_in": "infrared", "gruneisen_parameter": 1.74, "slope_cm-1_per_GPa": 4.9, "kinetic_energy_and_motion": "Al 91%"}, {"frequency_cm-1": 314, "symmetry": "Eg", "allowed_in": "Raman", "gruneisen_parameter": 1.56, "slope_cm-1_per_GPa": 4.7, "kinetic_energy_and_motion": "Al 100%"}, {"frequency_cm-1": 317, "symmetry": "A2u", "allowed_in": "infrared", "gruneisen_parameter": 1.63, "slope_cm-1_per_GPa": 4.9, "kinetic_energy_and_motion": "Al 86%"}, {"frequency_cm-1": 318, "symmetry": "B2u", "allowed_in": "neither Raman nor infrared", "gruneisen_parameter": 1.59, "slope_cm-1_per_GPa": 4.8, "kinetic_energy_and_motion": "Al 96%"}, {"frequency_cm-1": 342, "symmetry": "B1g", "allowed_in": "Raman", "gruneisen_parameter": 1.33, "slope_cm-1_per_GPa": 4.4, "kinetic_energy_and_motion": "Al 100%"}, {"frequency_cm-1": 348, "symmetry": "Eu", "allowed_in": "infrared", "gruneisen_parameter": 1.91, "slope_cm-1_per_GPa": 6.3, "kinetic_energy_and_motion": "Al 87%"}, {"frequency_cm-1": 356, "symmetry": "A1g", "allowed_in": "Raman", "gruneisen_parameter": 1.41, "slope_cm-1_per_GPa": 4.8, "kinetic_energy_and_motion": "Al 100%"}, {"frequency_cm-1": 384, "symmetry": "B2g", "allowed_in": "Raman", "gruneisen_parameter": 1.8, "slope_cm-1_per_GPa": 6.6, "kinetic_energy_and_motion": "Al 100%"}], "bulk_modulus_GPa": 104, "percent_change_of_axes_for_1_percent_of_volume": {"a": 0.34, "c": 0.32}}, "ground_state": {"method": "r²SCAN", "program": "dft", "energy_above_hull_meV_per_atom": 0, "magnetic_order": "none"}, "notes_on_the_results": {"notes": ["If it's really a metal, free electrons largely hide the infrared lines.", "A separate calculation of its harmonic spectrum, by frozen waves, found no imaginary mode at its own wavevectors."]}, "run_times": {"this_property": ["r²SCAN relaxation in a fixed cell, 5 runs (13 atoms, 500 k-points): from 8 s (1 step) to 16 s (3 steps) on 16 vCPUs (AMD EPYC), summing to 58 s.", "r²SCAN DFPT Γ-point phonons with their ground state, 3 runs (13 atoms, 500 k-points): 6.2 to 11 min each on 16 vCPUs (AMD EPYC), summing to 27 min.", "Together these used 7.4 vCPU-hours."]}}